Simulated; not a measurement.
{"fragment": "CH3CH(CH2)NC(CH3)NCH(CH3)CH3", "formula": "C8H16N2", "face": "NiSi(010)", "about": "Part of a network of reactions for the thermal atomic layer deposition of NiSi on itself. The slab was cut from the crystal at rev-vdW-DF2's lattice (a = 5.156, b = 3.364, c = 5.600 Å), and is 6.7 Å thick, with its lowest 40% of atoms held and Ni and Si outermost. In rev-vdW-DF2 its surface energy is 16% above that of the lowest face that was tried, (111), at chemical potentials midway between those of the film's equilibria with its two neighbouring solids. In rev-vdW-DF2's tests of this slab with Cl, CO and an adatom, a finer k-mesh than the energies' moved an energy of adsorption by up to 0.01 eV (0.9%), a wider cell (where the site was the same) by 0.05 eV (3.9%), and more held layers by 0.03 eV (2.3%), where the percentages are of those energies' mean size. Large adsorbates in the wide cell also shift the top atoms sideways, by up to 0.5 Å, which those tests don't cover. ", "method": "Plane-wave PAW DFT. rev-vdW-DF2 made the structures and vibrations, from starts that learned potentials proposed, and r²SCAN+rVV10, optB88-vdW and RPBE are single points on those structures. optB88-vdW is close kin to rev-vdW-DF2, so their agreement shows little, and RPBE has no dispersion, so it binds large fragments too weakly. A star marks what is adsorbed. Each fragment is alone in its cell on a clean face, where a film that grows is crowded and rough. Energies are electronic, with no zero-point energy unless they say so. The slab is Ni60Si60, with its lowest 48 atoms held, in a cell of 1.73 nm² by 25 Å, with a dipole correction. Its k-mesh is 2×2 shifted for structures and 3×3 shifted for energies, which are extrapolated from a Gaussian smearing of 0.2 eV. Each energy had a search for lower electronic states. rev-vdW-DF2's also tested for a magnet, and the other methods have spin only where it found one. Free molecules and solids were relaxed in rev-vdW-DF2 too, in cells and meshes of their own, and each method has one cutoff for them and the slab. Atoms count as bonded within 1.22 times the sum of their covalent radii plus 0.1 Å, and hollows of different stacking aren't told apart. Wavenumbers are with the slab held still, so by the reduced mass the stretch of a bond to one of its atoms is too low, by up to about half where that atom is much the lighter.", "search": "The learned potential PET-MAD relaxed 112 starts, which were made by docking it at random sites. It then tried 96 changes to the lowest. Another learned potential relaxed 144 more starts. DFT relaxed 4 of the proposed structures.", "known_errors": ["Against 9 binding energies of H, O and small molecules on Ru, Rh and Ir, derived from measurements, the mean absolute error was 0.33 eV (29% of the mean size) in rev-vdW-DF2, 0.49 (43%) in r²SCAN+rVV10, 0.33 (29%) in optB88-vdW and 0.29 (25%) in RPBE. In rev-vdW-DF2, all of them were too strong. RPBE's error is mostly that of NH₃ and two alkanes, which it binds too weakly or not at all. In rev-vdW-DF2, 7 differences between them of over 0.2 eV (0.61 on average) were 25% off, and 100% had the right sign. So rev-vdW-DF2 missed our pass mark (0.2 eV and 25%, with differences under 50% off and 85% right in sign). Trends between faces are barely tested. No measured case had a halogen, a precursor or a large ligand, or was on Mo or a compound.", "A random 75 early fragments were searched again, about three times as hard and from another seed. In rev-vdW-DF2 that found a state over 0.1 eV lower (3% of a mean formation energy) in 6 of them, by at most 0.8 eV. The larger ones among them had had about 50 to 65 starts on PET-MAD, where later ones have 112."], "first_starts_that_became_something_else_on_PET-MAD": {"cyclo[C(CH3)N(CH(CH3)2)CH2CH(CH3)N]*": 4, "cyclo[CH(CH3)CH2N(C(CH3)(NCH(CH3)2))]*": 4, "CH3CH(CH3)NC(CH3)N* + CH3CHCH2*": 2}, "formation_energy_eV": {"reaction": "8 CH4(g) + 2 NH3(g) → CH3CH(CH2)NC(CH3)NCH(CH3)CH3* + 11 H2(g)", "rev-vdW-DF2": 4.41, "r²SCAN+rVV10": 4.99, "optB88-vdW": 4.27, "RPBE": 7.6, "range": "3.33 eV, 63% of their mean size (0.72 eV without RPBE)", "signs": "agree"}, "in_rev-vdW-DF2": {"bonded": "C to 1 Si; N to 1 Si (×2)", "bonds_to_the_slab_Å": {"C1–Si(s)": [1.93], "N10–Si(s)": [1.85], "N16–Si(s)": [1.85]}, "own_bonds_Å": {"C1–C4": 1.53, "C4–C6": 1.53, "C4–N10": 1.51, "N10–C11": 1.34, "C11–C12": 1.5, "C11–N16": 1.36, "N16–C17": 1.51, "C17–C19": 1.53, "C17–C23": 1.53}, "bader_charge_e": -1.53, "bader_charges_e": {"C1": -0.62, "C4": 0.28, "C6": 0.03, "N10": -1.39, "C11": 1.0, "C12": 0.02, "N16": -1.38, "C17": 0.3, "C19": 0.02, "C23": 0.02}, "work_function_eV": {"clean": 5.02, "with_it": 3.98}, "largest_move_of_a_slab_atom_Å": 0.36, "poses_and_their_eV_above_it_on_the_structures_mesh": [["C to 1 Si; N to 1 Si (×2)", 0.0], ["C to 1 Si; N to 1 Si (×2)", 0.06], ["C to 1 Si; N to 1 Si (×2)", 0.09], ["C to 1 Si; N to 1 Si; N to 1 Ni", 0.18]], "structure_Å": "C1 0.00 0.00 1.91; H2 0.93 0.53 2.19; H3 -0.80 0.41 2.55; C4 0.21 -1.50 2.12; H5 1.02 -1.78 1.40; C6 0.79 -1.93 3.47; H7 1.82 -1.54 3.54; H8 0.24 -1.56 4.34; H9 0.85 -3.03 3.53; N10 -0.94 -2.35 1.63; C11 -2.09 -2.52 2.29; C12 -2.33 -1.76 3.57; H13 -3.28 -1.21 3.46; H14 -2.43 -2.44 4.44; H15 -1.54 -1.05 3.79; N16 -3.10 -3.28 1.80; C17 -4.07 -3.97 2.72; H18 -4.66 -4.58 2.00; C19 -5.09 -3.10 3.44; H20 -5.96 -3.72 3.69; H21 -5.45 -2.29 2.79; H22 -4.72 -2.67 4.38; C23 -3.35 -4.97 3.62; H24 -2.69 -5.63 3.03; H25 -4.09 -5.60 4.13; H26 -2.74 -4.48 4.40; Si(s) -0.46 0.44 0.09; Si(s) -0.49 -3.13 0.02; Si(s) -3.75 -3.30 0.07"}, "run_times": ["a search for a fragment's poses with the learned potential PET-MAD (146 atoms): 1,293 s on 16 vCPUs (AMD EPYC).", "relaxations with a learned potential, and not DFT (146 atoms): 48 s on one shared H100.", "rev-vdW-DF2 relaxation of a slab, 5 runs (120 to 146 atoms): 128 to 723 s each on 16 vCPUs (AMD EPYC, Intel Xeon).", "rev-vdW-DF2 single point on a slab, with a search for lower electronic states, 2 runs (120 atoms): 95 to 746 s each on 16 vCPUs (Intel Xeon).", "r²SCAN+rVV10 single point on a slab, with a search for lower electronic states, 2 runs (120 to 146 atoms): 421 to 472 s each on 16 vCPUs (AMD EPYC, Intel Xeon).", "optB88-vdW single point on a slab, with a search for lower electronic states, 2 runs (120 to 146 atoms): 124 to 318 s each on 16 vCPUs (AMD EPYC, Intel Xeon).", "RPBE single point on a slab, with a search for lower electronic states, 2 runs (120 to 146 atoms): 119 to 173 s each on 16 vCPUs (Intel Xeon).", "a run of the DFT code that needed more memory (146 atoms): 496 s on 16 vCPUs (AMD EPYC).", "rev-vdW-DF2 single point on a slab, with a search for lower electronic states (146 atoms): 477 s on 32 vCPUs (Intel Xeon).", "rev-vdW-DF2 force constants of an adsorbate by finite differences in the DFT code, 5 runs (146 atoms): 880 to 1,185 s each on 16 vCPUs (AMD EPYC)."]}